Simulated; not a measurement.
{"formula": "RbH", "space_group": "Fm-3m", "property": "dielectric response", "method": {"name": "r²SCAN perturbation theory for the field, and r²SCAN+rVV10 finite displacements for the vibrations, at 0 K", "program": "dft", "known_error": "In our tests against measurements, in r²SCAN, electronic permittivities of main-group and closed-shell compounds were typically 4% too high (65 crystals), and static ones under 20 were 4% off (85, mostly measured at room temperature)."}, "notes": ["The indices and the reflectance, at normal incidence, hold well below the gap and above the vibrations, and the polarisability is by Clausius and Mossotti's relation.", "The listed frequencies are harmonic, at Γ and transverse, with each degenerate set given once. Stability away from Γ wasn't calculated.", "The remaining notes are on the crystal's structure and ground state.", "The gap in r²SCAN+rVV10 is typically 20 to 30% too narrow, by our tests."], "caution": "The crystal's structure or ground state is in some doubt; see the notes after the results.", "values": {"static_permittivity": 7.1, "electronic_permittivity": 2.66, "ionic_permittivity": 4.44, "refractive_index": 1.63, "principal_refractive_indices": [1.632, 1.632, 1.632], "birefringence": 0.0, "reflectance_below_the_gap": 0.058, "electronic_polarisability_Å3_per_formula_unit": 4.48, "static_permittivity_tensor": [[7.1, 0, 0], [0, 7.1, 0], [0, 0, 7.1]], "electronic_permittivity_tensor": [[2.66, 0, 0], [0, 2.66, 0], [0, 0, 2.66]], "born_charges_e": [{"site": "Rb", "mean": 1.02}, {"site": "H", "mean": -1.02}], "infrared_active_frequencies_cm-1": [469], "permittivity_that_each_adds": [4.44], "other_optical_frequencies_cm-1": [], "highest_polar_longitudinal_frequency_cm-1": 766}, "structure": {"cell": {"a": 5.948}, "sites": [["Rb", "4a", 0, 0, 0], ["H", "4b", 0.5, 0.5, 0.5]], "relaxed_in": "r²SCAN+rVV10", "starting_structure": "a measured one, of the deuterated compound, from the Crystallography Open Database"}, "ground_state": {"method": "r²SCAN+rVV10", "program": "dft", "energy_above_hull_meV_per_atom": 0, "magnetic_order": "none"}, "notes_on_the_results": {"notes": ["The ions' part of the static permittivity comes from the vibration at 469 cm⁻¹, whose kinetic energy is 99% H.", "The structure's symmetry forbids piezoelectricity.", "The remaining notes are on the crystal's structure and ground state.", "Learned potentials relaxed some other structures of this formula and put them higher, and DFT didn't calculate them, so one may still be lower."]}, "run_times": {"this_property": ["r²SCAN+rVV10 finite-difference Γ-point phonons with their ground state (2 atoms, 6×6×6 k-mesh): 9 s on 4 vCPUs (Intel Xeon).", "r²SCAN DFPT permittivity and Born charges with their ground state (2 atoms, 6×6×6 k-mesh, further k-points of its own for the field's response): 5 s on 4 vCPUs (AMD EPYC).", "Together these used 56 vCPU-seconds."]}}